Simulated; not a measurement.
{"film": "Ru", "face": "Ru(0001)", "precursor": "Ru(PF3)5", "co_reactants": ["O2", "NH3"], "about": "A calculated cycle of thermal atomic layer deposition (ALD), in growth on one face of the film itself, so it says nothing of nucleation on another material. Its values are calculated, and use a measurement only where they say so. The precursor and the process may never have been tried, and volatility wasn't calculated. * marks an adsorbed species, (g) a gas and (s) a solid. Formulas show which atoms are joined, and no multiple bonds.", "caveat": "In rev-vdW-DF2's tests of this slab with Cl, CO and an adatom, a finer k-mesh than the energies' moved an energy of adsorption by up to 0.01 eV (0.5%), a wider cell (where the site was the same) by 0.01 eV (0.6%), and more held layers by 0.07 eV (3.3%), where the percentages are of those energies' mean size.", "series": ["Thermal ALD on Ru(0001) with O2 and then NH3, in which the metal's precursor changes", "Thermal ALD on Ru(0001) from Ru(PF3)5, in which the co-reactant changes", "Thermal ALD from Ru(PF3)5 and O2 and then NH3, in which the film or its face changes"], "conditions": "Ru(PF3)5 at 10 Pa for 2 s, then O2 at 100 Pa for 10 s, then NH3 at 100 Pa for 10 s, each followed by 5 s in vacuum.", "method": {"slab": "The slab was cut from the crystal at rev-vdW-DF2's lattice (a = 2.711, c = 4.276 Å), and is 6.4 Å thick, with its lowest 50% of atoms held.", "dft": "Plane-wave PAW DFT in our DFT code. Each adsorbed fragment and each step was calculated alone on a slab about 11 to 14 Å wide. Learned potentials proposed poses and paths, and rev-vdW-DF2 gave the structures and the adsorbates' harmonic vibrations. r²SCAN+rVV10, optB88-vdW and RPBE are single points on those. optB88-vdW is close kin to rev-vdW-DF2, so their agreement shows little. RPBE has no dispersion, and can leave a molecule unbound on those structures, which acts as a false barrier to its landing, so its kinetics means little for bulky precursors.", "network": "The steps were listed by rule: the loss of each ligand, the scissions of small fragments, chosen transfers of H and of ligands, and the ways to volatile products. A step outside that list may be faster. A metal complex or silane that any of our cycles doses is taken only in the pose in which it lands, even where a step makes it on the face. Some have a form that is lower by 0.2 to about 2 eV, so such a step can be far too slow.", "rates": "Harmonic transition-state theory, on the adsorbates' own modes less a saddle's lowest, with those under 50 cm⁻¹ raised to that, and ideal gases with their full entropy. There's no tunnelling, and equivalent paths count once. Diffusion and a molecule's landing in its adsorbed state are assumed to have no barrier. An atom joins or leaves a solid, with no barrier, as a bare adatom. On a flat face a lone one usually lies well above the solid, so the last ligand may leave more easily at a real step or island. A metal atom can also do so with one of the face's O, as at a kink, and in a further run with one halogen. Either can give etching, which may or may not be real. Where DFT's layers of a compound film's own elements, or of Al or Zn, gather into islands, atoms also pass straight between those and the solids, which can speed etching as well as growth, though a step's values are a lone adatom's. Other atoms first have to leave theirs.", "simulation": "Our own mean-field rate equations, with 15 sites a nm² and nothing fitted to measurements, ran from the clean face for up to 100 cycles. Residues can go on building up for thousands, so even a growth that isn't marked as still changing may later fall, or stop. By-products never return, one with a metal, Si or B but no C or H leaves no faster than its vapour pressure in that functional allows (where it isn't also a reactant, and the calculated solids and 100 Pa of O2 can make it up; RPBE's is often many powers of ten above the others', and can give false etching), and the face keeps its structure. In a cycle, residues stay on top and block the face, and a solid that their chemical potentials favour is only noted. The precursor was also run by itself, on the steps that all its cycles on this face share, and once more with its metal's carbides, nitrides, oxides and phosphides free to grow and one atomic layer of the film within reach. Any carbon of its own can also become graphite, with no barrier, in a third such run, and in no other. In those three its own O, and its N except on a nitride, are crowded as its other fragments are. No other solid has a surface of its own, so the model can miss the growth of an oxide that ends a real window. The cycles ended sooner only where they repeated exactly, or were very slow to integrate. Any others are marked as still changing if their deposit varied by over 5% plus 0.005 atoms a nm² in the last 30, unless they swing. A swing's mean can depend on the time steps. Bare foreign adatoms that are under 1e-20 a site name no solid, unless the face also holds islands of them, or bare carbon chains.", "crowding": "A fragment's binding weakens as in DFT's layers of it, or of one with the same two or more atoms other than H, and steeply beyond the densest, which a small cell can make too sharp for a large ligand. Any other, and NH3, is raised by the layer's spreading pressure times its van der Waals footprint, and if it's volatile by at most its binding. Any attraction in DFT's layers is left out, unless single atoms gather into islands. A gas with a calculated vapour pressure counts as volatile above 1e-4 Pa, a sharp switch that can itself start or stop the growth. Only this cycle's own layers lend their curves, so another cycle on this face may crowd the same fragment differently. A molecule that may lie on top of the layer takes almost no room, so one that evaporates slowly can pile up past a layer. A metal complex's saddle is raised as its reactants are, and any other by the mean of its two sides. There are no hydrogen bonds between unlike species, so NH3 and H2O are hindered too much. In 5678 of our rev-vdW-DF2 calculations of a fragment or a saddle in a layer of another, made after this rule was chosen, the mean rise was 0.52 eV, and 0.80 eV by this rule, whose mean error was 0.50 eV (77% of the rises' mean size). 40% of those layers were of O, CO, Cl or F, and 75% on pure metals. A full layer can jam, since a step's products need their whole size in it, which can give a false lack of growth. Growth can be very sensitive to those sizes: making one residue 7% smaller cut one cycle's a hundredfold, and giving fragments that differ only in H their own sizes, in place of one, moved some onsets by over 200 K, in several functionals alike. The model also assumes that H crowds only H, that bare metal atoms crowd only each other, that a co-reactant's own O, N, halogen, Si, B, Al or Zn species crowd only each other (but for O beside a halide or oxide precursor), and that all the rest crowd each other. In DFT's layers those groups do crowd each other. The assumption stands in for a real layer's defects and for reactions on top of it, so the groups' amounts can add up to more than a real face holds. One further run has a single group."}, "checks_against_measurements": ["This model missed our pass mark against published processes (70% of each outcome right, and temperatures within 50 K, better than guessing their median and 75% in order). So did an earlier version, whose cases guided its changes. It ran at its own doses, on flat faces, and is fitted to no case, but wasn't built blind to any. Growth counted, self-limited or not, at any temperature that the paper tried, unless one foreign solid stayed favoured. The figures are rev-vdW-DF2's. Its new cases are too few for a pass. Of 6 processes that grew the metal, it grew it in 3, but all of those are just old cases with one more dose. In 6 that grew an oxide or a nitride, it grew no metal, but nothing else either. For 7 precursors, its temperatures of decomposition were a mean 219 K from the published ones (42% of the absolute temperature; +162 K with its sign), or 120 K (23%; +40 K) if their carbon can become graphite, against 85 K for guessing their median. Many of the published ones are only upper bounds, and one is disputed. On the old cases, which are no test of the changes, it grew the metal in 19 of the 24 that did (RPBE in 4, and rev-vdW-DF2 in 2 if every adsorbate crowds every other), and wrongly in 3 of the 11 that didn't. It was off by 78 K (16%; +58 K) in 18 lowest reported temperatures of growth, against 47 K for guessing, and by 267 K (50%; +255 K) in 8 of decomposition, or 126 K (24%; +37 K) with graphite, against 86 K. Temperatures outside 50 to 650 °C count as those ends, and without graphite 9 of the 15 precursors didn't decompose below 650 °C. Most of the processes that grew the metal burn the ligands of Ru, Rh or Ir, and none confirms the model's growth from a chloride, or of a silicide or an aluminide.", "Against the tabulated enthalpies of 26 whole reactions of 12 precursors (halides, carbonyls and RuO₄), for each molecule of precursor, the mean absolute error was 1.57 eV (47% of the mean size) in rev-vdW-DF2, 1.59 (47%) in r²SCAN+rVV10, 1.94 (57%) in optB88-vdW and 1.76 (52%) in RPBE. Every one was too far uphill in every method, so the methods' spread doesn't show this error. VASP repeated three of them in all but RPBE, and was a further 0.05 to 0.36 eV uphill (2% to 13% of the error). In rev-vdW-DF2, 93 differences between them of over 0.3 eV (5.1 on average) were 15% off, and 95% had the right sign. So rev-vdW-DF2 missed our pass mark (0.5 eV and 15%). For 3 that burn two precursors' ligands, the mean absolute error was 5.53 eV (8.9% of the mean size) in rev-vdW-DF2, 4.46 (7.1%) in r²SCAN+rVV10, 5.67 (9.1%) in optB88-vdW and 4.88 (7.8%) in RPBE. So rev-vdW-DF2 missed our pass mark (the same).", "Against 15 barriers of small molecules on Ru, Rh, Ir and NiAl, derived from measurements (three are those of functionals that match molecular beams, one of them RPBE), the mean absolute error was 0.41 eV (46% of the mean size) in rev-vdW-DF2, 0.50 (55%) in r²SCAN+rVV10, 0.35 (39%) in optB88-vdW and 0.16 (18%) in RPBE. On average rev-vdW-DF2 put the 7 from the gas 0.56 eV (77%) too low, the 5 splittings on the surface 0.29 eV (31%) too low and the 3 recombinations 0.28 eV (22%) too high. In rev-vdW-DF2, 29 differences between them of over 0.2 eV (0.87 on average) were 58% off, and 86% had the right sign. So rev-vdW-DF2 missed our pass mark (0.2 eV and 25%, with differences under 50% off and 85% right in sign). RPBE met it. Trends between faces are barely tested. No measured case had a halogen, a precursor or a large ligand, or was on Mo or a silicide.", "Against 9 binding energies of H, O and small molecules on Ru, Rh and Ir, derived from measurements, the mean absolute error was 0.33 eV (29% of the mean size) in rev-vdW-DF2, 0.49 (43%) in r²SCAN+rVV10, 0.33 (29%) in optB88-vdW and 0.29 (25%) in RPBE. In rev-vdW-DF2, all of them were too strong. RPBE's error is mostly that of NH₃ and two alkanes, which it binds too weakly or not at all. In rev-vdW-DF2, 7 differences between them of over 0.2 eV (0.61 on average) were 25% off, and 100% had the right sign. So rev-vdW-DF2 missed our pass mark (0.2 eV and 25%, with differences under 50% off and 85% right in sign). Trends between faces are barely tested. No measured case had a halogen, a precursor or a large ligand, or was on Mo or a compound."], "this_network": {"fragments": 41, "steps": {"with a saddle": 51, "with no saddle on their lowest proposed path": 2, "dropped, since a fragment of theirs falls apart by itself": 1}, "layers": 11}, "how_steps_are_given": "Each functional's list is the reaction energy and the barrier (electronic, in eV), and log10 of the rate constant per second at 200, 300 and 400 °C. All are for the bare face, and count from reactants that lie apart, so crowding changes them. A rate is the constant times each reactant's coverage, and a landing's is for one site at its dose's pressure. The bonds and the prefactor are rev-vdW-DF2's, and the prefactor goes with the electronic barrier at 300 °C. The lists of fastest steps rank only scissions, chosen transfers and desorption, and not additions or most other reverse steps, which may be faster.", "cycle": {"simulation": "rev-vdW-DF2's at 400 °C", "outcome": "no growth of Ru, with solid RuO2 favoured", "route": "A closed route for one unit of film, which doesn't run at any useful rate. It's pieced together from the commonest steps in any of that simulation's cycles, with a preference for taking up a co-reactant and for ordinary by-products. On balance this route takes up no NH3.", "net": {"reaction": "Ru(PF3)5(g) + 5/2 O2(g) → Ru(s) + 5 POF3(g)", "electronic energy, and free energy at 200, 300 and 400 °C with each gas at 1 bar, in eV": {"rev-vdW-DF2": [-11.55, -12.47, -12.65, -12.82], "r²SCAN+rVV10": [-12.12, -13.03, -13.21, -13.39], "optB88-vdW": [-11.5, -12.42, -12.6, -12.77], "RPBE": [-11.27, -12.18, -12.37, -12.54]}, "agreement": "The functionals agree on the sign at 300 °C, where they differ by up to 0.84 eV, or 7% of its mean size.", "by_other_methods": {"about": "Enthalpy at 298 K, partly from measurement. The gases and the solid's free atoms are in each method, in Gaussians, with rev-vdW-DF2's vibrations. The atoms condense by their elements' measured enthalpies of sublimation (CRC Handbook, 2000), and a compound forms from its elements in rev-vdW-DF2. It has no spin–orbit coupling, whose lowering of a heavy atom would put deposition further downhill. No rate or simulation uses it. Against the tabulated enthalpies of 12 reductions of gaseous halides and oxides by H₂, the mean absolute error was 0.46 eV (20% of the mean size) in ωB97M-V, 0.55 (23%) in ωB97M(2) and 0.35 (15%) in CCSD(T). So ωB97M-V missed our pass mark (0.5 eV and 15%). On the 26 reactions by which the slabs' methods were checked, the mean absolute error was 0.72 eV (21% of the mean size) in ωB97M-V, 0.85 (25%) in ωB97M(2) and 0.32 (9.4%) in CCSD(T). On the 3 that burn ligands, the mean absolute error was 1.68 eV (2.7% of the mean size) in ωB97M-V, 1.68 (2.7%) in ωB97M(2) and 0.32 (2.1%) in CCSD(T) (on the 1 that gave a value). No scored case had Rh or Ir.", "enthalpy_at_25_°C_eV": {"CCSD(T)": -13.06, "ωB97M-V": -12.37, "ωB97M(2)": -11.95}}}, "doses": [{"dose": "Ru(PF3)5", "sum": "Ru(PF3)5(g) + 5 O* → Ru(s) + 5 POF3(g)", "steps": [{"step": "Ru(PF3)5(g) → Ru(PF3)5*", "rev-vdW-DF2": [-0.51, 0.0, 3.5, 2.9, 2.4], "r²SCAN+rVV10": [-0.79, 0.0, 3.5, 3.5, 3.5], "optB88-vdW": [-0.74, 0.0, 3.5, 3.5, 3.5], "RPBE": [0.42, 0.42, -6.3, -5.2, -4.5]}, {"step": "Ru(PF3)5* → Ru(PF3)4* + PF3*", "rev-vdW-DF2": [-2.85, 0.44, 6.7, 7.5, 8.1], "r²SCAN+rVV10": [-3.44, 0.15, 9.8, 10.0, 10.2], "optB88-vdW": [-2.67, 0.4, 7.1, 7.8, 8.3], "RPBE": [-1.14, 1.64, -6.1, -3.1, -1.0], "bonds_at_the_saddle": "Ru–P 2.33 Å", "log10_prefactor": 11.4}, {"step": "Ru(PF3)4* → Ru(PF3)3* + PF3*", "rev-vdW-DF2": [-1.27, 0.03, 11.9, 11.9, 11.9], "r²SCAN+rVV10": [-1.18, 0.01, 12.0, 12.1, 12.1], "optB88-vdW": [-1.29, 0.05, 11.7, 11.7, 11.8], "RPBE": [-1.86, 0.07, 11.4, 11.5, 11.6], "bonds_at_the_saddle": "Ru–P 2.37 Å", "log10_prefactor": 12.2}, {"step": "Ru(PF3)3* → Ru(PF3)2* + PF3*", "rev-vdW-DF2": [-0.15, 0.42, 8.2, 8.9, 9.5], "r²SCAN+rVV10": [-0.29, 0.38, 8.6, 9.3, 9.8], "optB88-vdW": [-0.1, 0.4, 8.3, 9.0, 9.6], "RPBE": [0.03, 0.57, 6.5, 7.5, 8.3], "bonds_at_the_saddle": "Ru–P 3.30 Å", "log10_prefactor": 12.6}, {"step": "Ru(PF3)2* → Ru(PF3)* + PF3*", "rev-vdW-DF2": [-0.6, 8.4, 9.1, 9.6], "r²SCAN+rVV10": [-0.61, 0.47, 7.4, 8.3, 8.9], "optB88-vdW": [-0.58, 0.35, 8.8, 9.4, 9.9], "RPBE": [-0.52, 0.31, 9.1, 9.7, 10.1], "bonds_at_the_saddle": "Ru–P 3.33 Å", "log10_prefactor": 12.5}, {"step": "Ru(PF3)* → Ru* + PF3*", "rev-vdW-DF2": [-0.04, 0.44, 8.1, 8.9, 9.5], "r²SCAN+rVV10": [0.0, 0.52, 7.3, 8.3, 8.9], "optB88-vdW": [-0.04, 0.46, 7.9, 8.8, 9.4], "RPBE": [-0.13, 0.47, 7.9, 8.7, 9.3], "bonds_at_the_saddle": "Ru–F 3.34 Å", "log10_prefactor": 12.8}, {"step": "PF3* + O* → POF3*", "times": "5", "rev-vdW-DF2": [1.16, 1.16, 0.2, 2.4, 3.9], "r²SCAN+rVV10": [1.25, 1.28, -1.0, 1.4, 3.1], "optB88-vdW": [1.15, 1.15, 0.4, 2.5, 4.0], "RPBE": [1.19, 1.2, -0.1, 2.1, 3.7], "bonds_at_the_saddle": "O–P 1.96 Å", "log10_prefactor": 12.6}, {"step": "POF3* → POF3(g)", "times": "5", "rev-vdW-DF2": [0.94, 0.94, 6.8, 8.4, 9.5], "r²SCAN+rVV10": [1.06, 1.06, 5.5, 7.4, 8.6], "optB88-vdW": [0.96, 0.96, 6.6, 8.3, 9.4], "RPBE": [-0.01, 0.0, 13.0, 13.1, 13.1], "log10_prefactor": 16.7}, {"step": "Ru* → Ru(s)", "reaction_energy_eV": {"rev-vdW-DF2": -1.34, "r²SCAN+rVV10": -1.37, "optB88-vdW": -1.26, "RPBE": -1.24}}]}, {"dose": "O2", "sum": "5/2 O2(g) → 5 O*", "steps": [{"step": "O2(g) → O2*", "times": "5/2", "rev-vdW-DF2": [-1.0, 0.0, 5.2, 5.1, 5.1], "r²SCAN+rVV10": [-0.82, 0.0, 5.2, 5.1, 5.1], "optB88-vdW": [-1.02, 0.0, 5.2, 5.1, 5.1], "RPBE": [-0.36, 0.0, 5.2, 5.0, 4.7]}, {"step": "O2* → 2 O*, with no saddle by assumption", "times": "5/2", "note": "Many starts of O2* fell apart as they relaxed on the learned potential PET-MAD, so the simulation lets it split and rejoin with no saddle, beside any path that has one. DFT didn't test that.", "reaction_energy_eV": {"rev-vdW-DF2": -5.12, "r²SCAN+rVV10": -5.59, "optB88-vdW": -5.11, "RPBE": -4.73}}]}]}, "competing_reactions": {"fastest_steps_of_each_reactant_and_ligand": {"Ru(PF3)5*": [{"step": "Ru(PF3)5* → Ru(PF3)5(g)", "rev-vdW-DF2": [0.51, 0.51, 13.0, 13.1, 13.1], "r²SCAN+rVV10": [0.79, 0.79, 10.0, 11.2, 12.1], "optB88-vdW": [0.74, 0.74, 10.5, 11.6, 12.4], "RPBE": [-0.42, 0.0, 13.0, 13.1, 13.1], "log10_prefactor": 17.5}, {"step": "Ru(PF3)5* → Ru(PF3)4* + PF3*", "values": "as above"}], "O2*": [{"step": "O2* → 2 O*", "note": "Its lowest proposed path had no saddle. Any further barrier is the height of a pose on that path over the lowest one.", "rev-vdW-DF2": [-5.12, 0.0, 13.0, 13.1, 13.1], "r²SCAN+rVV10": [-5.59, 0.0, 13.0, 13.1, 13.1], "optB88-vdW": [-5.11, 0.0, 13.0, 13.1, 13.1], "RPBE": [-4.73, 0.0, 13.0, 13.1, 13.1], "log10_prefactor": 13.1}, {"step": "O2* → O2(g)", "rev-vdW-DF2": [1.0, 1.0, 5.8, 7.5, 8.7], "r²SCAN+rVV10": [0.82, 0.82, 7.7, 9.1, 10.1], "optB88-vdW": [1.02, 1.02, 5.5, 7.3, 8.5], "RPBE": [0.36, 0.36, 12.6, 13.1, 13.1], "log10_prefactor": 16.3}], "NH3*": [{"step": "NH3* + F* → NH2* + HF*", "rev-vdW-DF2": [0.61, 0.82, 4.4, 5.7, 6.7], "r²SCAN+rVV10": [0.71, 0.87, 3.8, 5.3, 6.2], "optB88-vdW": [0.66, 0.85, 4.0, 5.4, 6.4], "RPBE": [0.56, 0.83, 4.3, 5.7, 6.6], "bonds_at_the_saddle": "N–H 1.57 Å, H–F 1.03 Å", "log10_prefactor": 12.9}, {"step": "NH3* → NH3(g)", "rev-vdW-DF2": [1.19, 1.19, 3.7, 5.6, 7.0], "r²SCAN+rVV10": [1.3, 1.3, 2.4, 4.6, 6.1], "optB88-vdW": [1.17, 1.17, 3.9, 5.8, 7.2], "RPBE": [0.64, 0.64, 9.5, 10.4, 11.1], "log10_prefactor": 16.1}, {"step": "NH3* + O* → NH2* + OH*", "rev-vdW-DF2": [0.55, 1.15, 1.0, 3.0, 4.4], "r²SCAN+rVV10": [0.57, 1.22, 0.3, 2.4, 3.9], "optB88-vdW": [0.58, 1.14, 1.1, 3.1, 4.5], "RPBE": [0.66, 1.13, 1.2, 3.2, 4.6], "bonds_at_the_saddle": "N–H 2.07 Å, H–O 0.99 Å", "log10_prefactor": 13.1}, {"step": "NH3* → NH2* + H*", "rev-vdW-DF2": [-0.18, 1.21, 1.0, 3.0, 4.4], "r²SCAN+rVV10": [-0.24, 1.24, 0.7, 2.8, 4.2], "optB88-vdW": [-0.12, 1.27, 0.4, 2.5, 3.9], "RPBE": [-0.01, 1.36, -0.6, 1.7, 3.2], "bonds_at_the_saddle": "N–H 1.42 Å", "log10_prefactor": 13.7}], "PF3*": [{"step": "PF3* → PF2* + F*", "rev-vdW-DF2": [-0.05, 0.91, 3.2, 4.9, 6.1], "r²SCAN+rVV10": [-0.09, 0.92, 3.1, 4.8, 5.9], "optB88-vdW": [-0.01, 0.94, 2.9, 4.6, 5.8], "RPBE": [0.13, 1.07, 1.5, 3.5, 4.9], "bonds_at_the_saddle": "F–P 2.11 Å", "log10_prefactor": 12.9}, {"step": "PF3* → PF3(g)", "rev-vdW-DF2": [1.81, 1.81, -1.8, 1.3, 3.5], "r²SCAN+rVV10": [2.24, 2.24, -6.4, -2.5, 0.3], "optB88-vdW": [1.8, 1.8, -1.7, 1.5, 3.6], "RPBE": [1.21, 1.21, 4.6, 6.6, 8.0], "log10_prefactor": 17.2}]}, "the_precursor_alone": {"about": "One dose and purge of the precursor on the clean face at 400 °C, in rev-vdW-DF2's simulation.", "gases_given_off_less_taken_up_per_nm2": {"Ru(PF3)5(g)": -0.051}, "left_on_each_nm2": {"F*": 0.75, "P*": 0.24}, "one_of_its_routes": "Ru(PF3)5(g) → Ru(s) + 15 F* + 5 P*", "steps": [{"step": "Ru(PF3)5(g) → Ru(PF3)5*", "values": "as above"}, {"step": "Ru(PF3)5* → Ru(PF3)4* + PF3*", "values": "as above"}, {"step": "Ru(PF3)4* → Ru(PF3)3* + PF3*", "values": "as above"}, {"step": "Ru(PF3)3* → Ru(PF3)2* + PF3*", "values": "as above"}, {"step": "Ru(PF3)2* → Ru(PF3)* + PF3*", "values": "as above"}, {"step": "Ru(PF3)* → Ru* + PF3*", "values": "as above"}, {"step": "PF3* → PF2* + F*", "times": "5", "values": "as above"}, {"step": "PF2* → PF* + F*", "times": "5", "rev-vdW-DF2": [-0.2, 0.62, 6.5, 7.6, 8.4], "r²SCAN+rVV10": [-0.28, 0.7, 5.6, 6.9, 7.8], "optB88-vdW": [-0.19, 0.62, 6.5, 7.7, 8.5], "RPBE": [-0.06, 0.73, 5.4, 6.7, 7.6], "bonds_at_the_saddle": "P–F 2.14 Å", "log10_prefactor": 13.1}, {"step": "PF* → F* + P*", "times": "5", "rev-vdW-DF2": [0.04, 0.87, 4.0, 5.6, 6.7], "r²SCAN+rVV10": [-0.04, 0.96, 3.0, 4.8, 6.0], "optB88-vdW": [-0.01, 0.82, 4.6, 6.1, 7.1], "RPBE": [0.21, 0.98, 2.9, 4.7, 5.9], "bonds_at_the_saddle": "F–P 2.16 Å", "log10_prefactor": 13.3}, {"step": "Ru* → Ru(s)", "values": "as above"}]}, "by_thermodynamics": {"about": "Each reactant's most favourable overall reaction by itself or with the film, whatever its rate, among the calculated solids and this network's gases, by rev-vdW-DF2's free energy at 300 °C.", "Ru(PF3)5": {"reaction": "Ru(PF3)5(g) → Ru(s) + 5 PF3(g)", "electronic energy, and free energy at 200, 300 and 400 °C with each gas at 1 bar, in eV": {"rev-vdW-DF2": [2.3, -1.19, -1.85, -2.49], "r²SCAN+rVV10": [3.52, 0.03, -0.62, -1.26], "optB88-vdW": [2.31, -1.18, -1.83, -2.47], "RPBE": [1.59, -1.9, -2.55, -3.19]}, "agreement": "The functionals agree on the sign at 300 °C, where they differ by up to 1.93 eV, or 113% of its mean size."}, "O2": {"reaction": "Ru(s) + O2(g) → RuO2(s)", "electronic energy, and free energy at 200, 300 and 400 °C with each gas at 1 bar, in eV": {"rev-vdW-DF2": [-3.52, -2.56, -2.37, -2.18], "r²SCAN+rVV10": [-3.73, -2.77, -2.58, -2.4], "optB88-vdW": [-3.79, -2.83, -2.64, -2.45], "RPBE": [-2.5, -1.54, -1.35, -1.16]}, "agreement": "The functionals agree on the sign at 300 °C, where they differ by up to 1.29 eV, or 58% of its mean size."}, "NH3": {"reaction": "NH3(g) → 3/2 H2(g) + 1/2 N2(g)", "electronic energy, and free energy at 200, 300 and 400 °C with each gas at 1 bar, in eV": {"rev-vdW-DF2": [0.84, -0.01, -0.12, -0.24], "r²SCAN+rVV10": [0.99, 0.14, 0.03, -0.09], "optB88-vdW": [0.77, -0.08, -0.19, -0.31], "RPBE": [0.8, -0.05, -0.16, -0.28]}, "agreement": "The functionals disagree on the sign at 300 °C, where they differ by up to 0.22 eV, or 176% of its mean size."}}, "decomposition_in_the_gas": {"method": "Single points in Gaussian bases in our DFT code, on PBE0-D3(BJ) structures, for the single steps that a search with the learned potential OrbMol-v2 found likeliest. Saddles have transition-state theory's rates, and bonds that break without one a ceiling, from rejoining at every collision. The rates are for 10 Pa of the vapour in 100 Pa of N2, and are forward ones alone, so less is lost where the products rejoin. Surfaces, chains and routes of several steps aren't counted, and can be far faster. Against 5 measured rates of silanes' and aluminium alkyls' eliminations at high pressure, the rates were off by a mean factor of 18.1 in ωB97M-V, 19.8 in PBE0-D3(BJ) and 86.0 in r²SCAN-D4. As free-energy barriers, in ωB97M-V, 8 differences between them of over 0.2 eV (0.68 on average) were 29% off, and 100% had the right sign. So ωB97M-V missed our pass mark (tenfold, with differences under 50% off and 85% right in sign). No transition metal's rate was checked, nor the slowing at low pressure. These rates aren't in the simulation.", "Ru(PF3)5": {"fastest_at_400_°C": "Ru(PF3)5 → Ru(PF3)4 + PF3", "log10 of a ceiling on the calculated channels' forward rate per second at 200, 300 and 400 °C": {"ωB97M-V": [0.1, 3.6, 5.9], "PBE0-D3(BJ)": [-0.6, 3.0, 5.4], "r²SCAN-D4": [-0.4, 3.1, 5.6], "ωB97M(2)": [-1.1, 2.5, 5.1], "CCSD(T)": [0.0, 3.5, 5.9]}}, "O2": {"fastest_at_400_°C": "O2 → 2 O", "log10 of a ceiling on the calculated channels' forward rate per second at 200, 300 and 400 °C": {"ωB97M-V": [-48.3, -38.7, -32.0], "PBE0-D3(BJ)": [-49.1, -39.4, -32.5], "r²SCAN-D4": [-51.4, -41.2, -34.1], "ωB97M(2)": [-47.9, -38.4, -31.7], "CCSD(T)": [-45.8, -36.6, -30.2]}}, "NH3": {"fastest_at_400_°C": "NH3 → NH2 + H", "log10 of a ceiling on the calculated channels' forward rate per second at 200, 300 and 400 °C": {"ωB97M-V": [-38.2, -29.6, -23.6], "PBE0-D3(BJ)": [-36.8, -28.6, -22.7], "r²SCAN-D4": [-36.3, -28.1, -22.3], "ωB97M(2)": [-38.4, -29.8, -23.8], "CCSD(T)": [-37.9, -29.4, -23.5]}}}}, "simulated_growth": {"about": "Simulated every 25 °C. Growth is the metal's atoms a nm² in the last cycle, and counts from 0.15. It's unlimited, as in chemical vapour deposition, if it's over 30 or if a dose of the precursor by itself still deposits over a quarter as much after 200 to 1,900 s of it, on the shared steps, which lack any traps or routes that this cycle's add. That deposit may then still be changing, by tenfold or more. What one reactant deposits otherwise is named at about that share, and etching is a net loss of the metal. Such rates assume an endless supply of gas. Self-limited growth needn't be saturated, since the cycle may clear the residues that stop a reactant by itself. A window is where growth is self-limited, the metal's share of the deposit is within 9 at.% of the film's, the precursor doesn't go on depositing with its residues, and no foreign solid is named. One is named only if it's favoured at the end of every dose (in unlimited growth, of the precursor's), among the elements and the incomplete set of compounds, nearly all binary, that were calculated. The face also has to hold over one atom a nm² of each of its foreign elements, even if only in whole ligands, so a solid may be favoured within a window too. Of several, the one that gains most for each of its atoms is named, though another may be more stable. All four functionals put every checked deposition from a halide, a carbonyl or RuO4 too far uphill, by about half of its enthalpy's mean size, so a lack of growth, or etching, may be false even where they agree.", "doubt": "RuO2 leaves as fast as its vapour pressure in the model allows at 500 °C in RPBE. That rate is an upper bound, and the pressure can be several powers of ten off, so any etching, onset or end of growth there is unsure. Up to 400 °C the film is etched as RuO4 in only some functionals (350 to 400 °C in RPBE), so that may be their error.", "rev-vdW-DF2": {"outcomes": {"50 to 500 °C": "no growth of Ru, with solid RuO2 favoured", "525 °C": "no growth of Ru", "550 to 650 °C": "etching"}, "°C": [100, 150, 200, 250, 300, 350, 400], "Ru in a cycle": [0, 0, 0, 0.0095, 0.019, 0.034, 0.044], "Ru from the precursor alone": [0, 0, 0, 0, 0, 0, 0.0098], "still_changing_in_the_last_cycle": "500 °C", "at_400_°C_where_the_cycles_give_no_growth": {"left_on_each_nm2": {"O*": 16, "F*": 0.2, "PO*": 0.072}, "most_limiting_step": "Ru(PF3)5* → Ru(PF3)4* + PF3*, in the dose and purge of Ru(PF3)5. Its barrier on the bare face is 0.44 eV. Made ten times faster both ways, it raises the growth a few cycles later from 0.044 to 0.2, the most of 10 tried that pile up no residue. Over the last 20 of 200 more cycles the mean growth is 0.2 with that haste, and 0.043 without."}}, "r²SCAN+rVV10": {"outcomes": {"50 to 250 °C": "no growth of Ru, with solid RuO2 favoured", "275 to 300 °C": "self-limited growth, with solid RuO2 favoured", "325 to 575 °C": "self-limited growth", "600 to 650 °C": "unlimited growth"}, "°C": [100, 150, 200, 250, 300, 350, 400], "Ru in a cycle": [0, 0, 0.018, 0.076, 0.36, 1.1, 2.3], "Ru from the precursor alone": [0, 0, 0, 0, 0.005, 0.017, 0.05], "at_250_°C_where_the_cycles_give_no_growth": {"left_on_each_nm2": {"O*": 16, "F*": 3.2, "PF2O*": 2.1, "PFO*": 0.34}, "most_limiting_step": "POF3* → POF3(g), in the dose and purge of Ru(PF3)5. Its barrier on the bare face is 1.06 eV. Made ten times faster both ways, it raises the growth a few cycles later from 0.076 to 0.21, the most of 10 tried that pile up no residue. Over the last 20 of 200 more cycles the mean growth is 0.21 with that haste, and 0.076 without."}}, "optB88-vdW": {"outcomes": {"50 to 225 °C": "no growth of Ru, with solid RuO2 favoured", "250 to 325 °C": "self-limited growth, with solid RuO2 favoured", "350 to 425 °C": "self-limited growth", "450 to 650 °C": "unlimited growth"}, "°C": [100, 150, 200, 250, 300, 350, 400], "Ru in a cycle": [0, 0, 0.037, 0.21, 0.48, 0.86, 1.2], "Ru from the precursor alone": [0, 0, 0, 0.0085, 0.038, 0.11, 0.23], "still_changing_in_the_last_cycle": "500 to 650 °C", "at_225_°C_where_the_cycles_give_no_growth": {"left_on_each_nm2": {"O*": 16, "F*": 2.5, "PF2O*": 1.2, "PFO*": 0.31}, "most_limiting_step": "POF3* → POF3(g), in the dose and purge of O2. Its barrier on the bare face is 0.96 eV. Made ten times faster both ways, it raises the growth a few cycles later from 0.1 to 0.26, the most of 8 tried that pile up no residue. Over the last 20 of 200 more cycles the mean growth is 0.26 with that haste, and 0.1 without."}}, "RPBE": {"outcomes": {"50 to 300 °C": "no growth of Ru, with solid RuO2 favoured", "325 to 650 °C": "etching"}, "°C": [100, 150, 200, 250, 300, 350, 400], "Ru in a cycle": [0, 0, 0, 0, -0.0096, -1.1, -1.2], "Ru from the precursor alone": [0, 0, 0, 0, 0, 0, 0], "at_300_°C_where_the_cycles_give_no_growth": {"left_on_each_nm2": {"O*": 14}}}, "rev-vdW-DF2, if every adsorbate crowds every other": {"50 to 500 °C": "no growth of Ru, with solid RuO2 favoured", "525 °C": "no growth of Ru", "550 to 650 °C": "etching"}}, "one_simulated_cycle": {"about": "Cycle 100 of rev-vdW-DF2's simulation at 400 °C, on each nm². Only the largest amounts are given.", "doses": [{"dose": "Ru(PF3)5", "gases_given_off_less_taken_up": {"POF3(g)": 0.16, "Ru(PF3)5(g)": -0.044, "O2(g)": 0.01}, "left_after_its_purge": {"O*": 15, "F*": 0.36, "PO*": 0.12}}, {"dose": "O2", "gases_given_off_less_taken_up": {"O2(g)": -0.18, "POF3(g)": 0.043}, "left_after_its_purge": {"O*": 16, "F*": 0.24, "PO*": 0.084}}, {"dose": "NH3", "gases_given_off_less_taken_up": {"O2(g)": 0.059, "POF3(g)": 0.014}, "left_after_its_purge": {"O*": 16, "F*": 0.2, "PO*": 0.072}}]}, "simulated_window_up_to_400_°C": {"rev-vdW-DF2": "none", "r²SCAN+rVV10": "325 to 400 °C", "optB88-vdW": "350 to 400 °C", "RPBE": "none", "agreement": "The functionals disagree on whether there is one.", "rev-vdW-DF2, if every adsorbate crowds every other": "none", "self-limited growth, without the window's other conditions": {"rev-vdW-DF2": "none", "r²SCAN+rVV10": "275 to 400 °C", "optB88-vdW": "250 to 400 °C", "RPBE": "none"}}}